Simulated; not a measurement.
{"formula": "Ca2ScPt7As3", "space_group": "I-4m2", "property": "Bader charges", "method": {"name": "r²SCAN, with Bader's analysis of the density", "program": "our DFT code", "known_error": "In our tests on over 100 crystals, our DFT code's and VASP's mean charges of an element differed by 0.01 e in the median, and by about 0.3 e at most, in perchlorates, where our DFT code's match a calculation with all the electrons."}, "notes": ["Sites are numbered by element in the order of the structure's list, and are given only where an element's atoms differ by 0.05 e or more.", "A Bader charge is not an oxidation state: in a salt it's usually smaller, and in an alloy it also counts how the atoms share the space.", "Our own script averages the atoms' charges, and gives any maximum of the density on a bond between two like atoms of a non-metal or metalloid to those atoms.", "Electrons between the atoms, as in an electride, count as an atom's unless the density has a maximum there.", "The values leave out spin–orbit coupling."], "structure": {"cell": {"a": 4.094, "c": 28.344}, "sites": [["Ca", "4e", 0, 0, 0.1658], ["Sc", "2a", 0, 0, 0], ["Pt", "2b", 0, 0, 0.5], ["Pt", "4e", 0, 0, 0.2957], ["Pt", "4f", 0, 0.5, 0.0684], ["Pt", "4f", 0, 0.5, 0.5699], ["As", "2c", 0, 0.5, 0.25], ["As", "4e", 0, 0, 0.3796]], "relaxed_in": "r²SCAN", "starting_structure": "a calculated one, made by putting other elements into a structure from the Materials Project or the Crystallography Open Database and relaxing it with the learned potential PET-OMat"}, "values": {"mean_charges_e": {"Ca": 1.46, "Sc": 1.75, "Pt": -0.64, "As": -0.06}, "charges_of_unlike_sites_e": {"Pt1": -0.58, "Pt2": -0.87, "Pt3": -0.54, "Pt4": -0.54, "As1": -0.15, "As2": -0.01}, "mean_basin_volumes_Å3": {"Ca": 13.0, "Sc": 9.3, "Pt": 21.3, "As": 17.7}}, "ground_state": {"method": "r²SCAN", "program": "our DFT code", "energy_above_hull_meV_per_atom": 0, "magnetic_order": "none"}, "run_times": {"this_property": ["Our DFT code, r²SCAN single point with Bader charges (13 atoms, 400 k-points): 55 s on 4 vCPUs (AMD EPYC)."]}}